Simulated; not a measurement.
{"material": "amorphous Al₁O₁.₂₉N₀.₁₄ on InP", "family": "amorphous insulators on silicon, germanium and other cubic channels", "design": {"channel": "InP", "host": "Al", "guest": null, "share": 0.1, "nitrogen": 0.1}, "what": "one periodic stack of amorphous Al₁O₁.₂₉N₀.₁₄ and InP(001), with two interfaces", "formula": "Al72In48N12O102P40", "method": "A stack is periodic, with two abrupt interfaces on InP(001), and has no native oxide, interlayer, hydrogen or fixed charge. Both of the channel's faces end in In. The insulator has just enough extra anions to take the electrons of the faces' cut bonds. The insulator was melted and quenched between the faces by the learned potential PET-MAD, with every mass set to 25 u, under restraints that keep the channel whole, its back bonds free of anions, the anions apart and the film unpolarised. Then r²SCAN relaxed it for up to about eight steps at one k-point, with the channel's inner planes held, and lined up the two sides by the potentials at their atoms. The insulator's edges are medians over 6 cells of the glass alone, which PET-MAD quenched and r²SCAN relaxed. They are from PBE0 with 1/ε∞ of exact exchange, in one snapshot of PET-MAD's zero-point and 300 K vibrations. The channel's edges are HSE06's at r²SCAN's lattice, with the valence edge raised as spin–orbit coupling raises r²SCAN's. The code is our DFT code, but for the channel's lattice and spin–orbit shift and the glass's ε∞, which are VASP's.", "check_against_measurements": {"summary": "This method failed its check, against internal photoemission from one group on 12 channels and photoemission from seven groups on silicon. Between channels, a change in the insulator's conduction edge over the channel's valence edge was 0.68 eV off (root mean square), where 0.5 was allowed and predicting no change gives 0.70. A change of insulator was 0.69 eV off for electrons, against 0.64, and 0.87 for holes, against 0.92. Without silica, both were about twice as far off as predicting no change. Against internal photoemission, the conduction edges of insulators other than silica lay 0.5 eV too low on silicon, on average, and 0.5 eV too high on germanium. Barriers for holes were 0.7 eV too high on average, and Al₂O₃'s and HfO₂'s on silicon 0.9 to 2.3 eV too high. Nine of the alloy channels weren't compared, SiGe among them. The channel's gap, which the barrier for electrons subtracts, is unchecked, as are the density, the permittivity and the bonds.", "properties": {}}, "caveats": ["The potential feels no long-range field, and it sets where the ions near the interface end up, and so the interface's dipole. Melting eight pairs again in r²SCAN moved their mean barriers by up to 0.7 eV, and the standard errors leave that out.", "A stack has a gap if r²SCAN gives it over 0.3 eV at its one k-point. The others are averaged in, and the mean is unsound if they are the majority.", "By our own rule, a cell is partly crystallised if its cations' strongest Bragg peak is over half a perfect crystal's. Glassy ones have 0.15 to 0.4 of it, and some lie between.", "The hybrid's gaps of these glasses can miss those of real films by about 2 eV either way. Silica's is 9.9 eV against a measured 8.9 (Afanas'ev and Stesmans, 2000)."], "against_photoemission": "This very pair wasn't compared. In the check's Al₂O₃ on InP, the insulator's conduction edge over the channel's valence edge is within 0.1 eV of one group's measured value, and the barrier for holes is 1.08 eV above what follows from that group's gap of the insulator. Nitrogen moves the valence edge, and this design may miss by another amount.", "this_stack": {"electron_barrier_ev": 2.782, "hole_barrier_ev": 2.372, "r2scan_gap_at_one_k_point_ev": 1.488}, "mean_of_all_stacks": {"electron_barrier_ev": 2.608, "hole_barrier_ev": 2.542, "percent_with_a_gap": 90.0}, "partly_crystallised": false, "strongest_bragg_peak_of_the_cations": 0.141, "mean_atom_of_the_channel_faces": {"bonds_to_insulator_anions": 2.312, "bonds_to_insulator_cations": 0.5, "bonds_along_the_face": 0.0, "share_with_under_four_bonds": 0.0}, "largest_force_left_ev_angstrom": 0.083, "quench_ps": 13.8, "structure_from_learned_potential": {"lattice_angstrom": [[11.81, 0.0, 0.0], [0.0, 11.81, 0.0], [0.0, 0.0, 32.492]], "sites_fractional": [["In", 0.9909, 0.9976, 0.4456], ["In", 0.2331, 0.2154, 0.4494], ["In", 0.0466, 0.5471, 0.4553], ["In", 0.2605, 0.7715, 0.4639], ["In", 0.5416, 0.0136, 0.449], ["In", 0.7735, 0.2581, 0.4474], ["In", 0.5559, 0.5553, 0.4699], ["In", 0.7867, 0.7856, 0.4557], ["P", 0.1357, 0.3839, 0.4124], ["P", 0.3876, 0.121, 0.4094], ["P", 0.134, 0.8739, 0.4086], ["P", 0.3861, 0.6323, 0.418], ["P", 0.6326, 0.3979, 0.4159], ["P", 0.8868, 0.1339, 0.3983], ["P", 0.6393, 0.8688, 0.4059], ["P", 0.8909, 0.6379, 0.4101], ["In", 0.0146, 0.2661, 0.3612], ["In", 0.2537, 0.0008, 0.3631], ["In", 0.008, 0.7564, 0.3619], ["In", 0.264, 0.5098, 0.3665], ["In", 0.5083, 0.2631, 0.3661], ["In", 0.7527, 0.0035, 0.361], ["In", 0.4985, 0.748, 0.3651], ["In", 0.7581, 0.5102, 0.3654], ["P", 0.125, 0.125, 0.318], ["P", 0.375, 0.375, 0.318], ["P", 0.125, 0.625, 0.318], ["P", 0.375, 0.875, 0.318], ["P", 0.625, 0.125, 0.318], ["P", 0.875, 0.375, 0.318], ["P", 0.625, 0.625, 0.318], ["P", 0.875, 0.875, 0.318], ["In", 0.0, 0.0, 0.2726], ["In", 0.25, 0.25, 0.2726], ["In", 0.0, 0.5, 0.2726], ["In", 0.25, 0.75, 0.2726], ["In", 0.5, 0.0, 0.2726], ["In", 0.75, 0.25, 0.2726], ["In", 0.5, 0.5, 0.2726], ["In", 0.75, 0.75, 0.2726], ["P", 0.125, 0.375, 0.2272], ["P", 0.375, 0.125, 0.2272], ["P", 0.125, 0.875, 0.2272], ["P", 0.375, 0.625, 0.2272], ["P", 0.625, 0.375, 0.2272], ["P", 0.875, 0.125, 0.2272], ["P", 0.625, 0.875, 0.2272], ["P", 0.875, 0.625, 0.2272], ["In", 0.0, 0.25, 0.1817], ["In", 0.25, 0.0, 0.1817], ["In", 0.0, 0.75, 0.1817], ["In", 0.25, 0.5, 0.1817], ["In", 0.5, 0.25, 0.1817], ["In", 0.75, 0.0, 0.1817], ["In", 0.5, 0.75, 0.1817], ["In", 0.75, 0.5, 0.1817], ["P", 0.125, 0.125, 0.1363], ["P", 0.375, 0.375, 0.1363], ["P", 0.125, 0.625, 0.1363], ["P", 0.375, 0.875, 0.1363], ["P", 0.625, 0.125, 0.1363], ["P", 0.875, 0.375, 0.1363], ["P", 0.625, 0.625, 0.1363], ["P", 0.875, 0.875, 0.1363], ["In", 0.994, 0.0051, 0.0928], ["In", 0.2509, 0.2485, 0.0918], ["In", 0.002, 0.5014, 0.0891], ["In", 0.2444, 0.7508, 0.0909], ["In", 0.5007, 0.9989, 0.092], ["In", 0.7533, 0.2468, 0.091], ["In", 0.4976, 0.5066, 0.0925], ["In", 0.7474, 0.7482, 0.0902], ["P", 0.141, 0.3818, 0.0455], ["P", 0.3661, 0.1119, 0.0471], ["P", 0.1067, 0.8743, 0.0482], ["P", 0.368, 0.6203, 0.0461], ["P", 0.6211, 0.3756, 0.05], ["P", 0.8804, 0.1261, 0.0432], ["P", 0.6202, 0.874, 0.0453], ["P", 0.869, 0.6238, 0.0417], ["In", 0.0301, 0.2426, 0.0031], ["In", 0.2288, 0.9961, 0.0026], ["In", 0.9656, 0.7794, 0.9995], ["In", 0.2928, 0.4682, 0.9954], ["In", 0.4865, 0.2537, 0.0088], ["In", 0.7438, 0.0049, 0.0011], ["In", 0.462, 0.7718, 0.0043], ["In", 0.7664, 0.4607, 0.004], ["Al", 0.6527, 0.514, 0.6661], ["Al", 0.6383, 0.8146, 0.935], ["O", 0.8641, 0.9932, 0.8873], ["O", 0.1327, 0.1132, 0.968], ["Al", 0.0657, 0.4968, 0.8253], ["O", 0.8526, 0.762, 0.7937], ["O", 0.6986, 0.7567, 0.5757], ["O", 0.3406, 0.8384, 0.7279], ["Al", 0.5971, 0.0707, 0.7872], ["Al", 0.7585, 0.7488, 0.6794], ["O", 0.9561, 0.5343, 0.512], ["O", 0.0872, 0.599, 0.5831], ["N", 0.1517, 0.309, 0.5839], ["O", 0.702, 0.6599, 0.4904], ["O", 0.4013, 0.6962, 0.6704], ["O", 0.4366, 0.951, 0.6547], ["O", 0.2556, 0.2026, 0.7988], ["O", 0.7149, 0.1885, 0.9089], ["Al", 0.9155, 0.397, 0.5244], ["Al", 0.9567, 0.0575, 0.6046], ["O", 0.6656, 0.1692, 0.7534], ["O", 0.6468, 0.7879, 0.8109], ["O", 0.0929, 0.0165, 0.7441], ["Al", 0.4084, 0.2419, 0.5356], ["Al", 0.9269, 0.1964, 0.6802], ["Al", 0.3954, 0.9442, 0.5228], ["Al", 0.2198, 0.8412, 0.5518], ["O", 0.3705, 0.4275, 0.7908], ["O", 0.8897, 0.3153, 0.7071], ["Al", 0.6344, 0.5881, 0.7469], ["Al", 0.8438, 0.8577, 0.9122], ["O", 0.0743, 0.8232, 0.5548], ["O", 0.9074, 0.3927, 0.5789], ["Al", 0.4227, 0.4832, 0.8375], ["Al", 0.8881, 0.3064, 0.845], ["O", 0.626, 0.157, 0.9889], ["O", 0.8313, 0.0863, 0.6865], ["Al", 0.3787, 0.3332, 0.6968], ["Al", 0.6053, 0.1179, 0.9384], ["O", 0.2298, 0.3579, 0.7287], ["Al", 0.1394, 0.1894, 0.9202], ["O", 0.2713, 0.6393, 0.7375], ["Al", 0.852, 0.6276, 0.7642], ["N", 0.227, 0.9865, 0.8069], ["Al", 0.3361, 0.9537, 0.6937], ["O", 0.475, 0.2676, 0.8328], ["Al", 0.7639, 0.6671, 0.5394], ["Al", 0.4284, 0.6974, 0.5395], ["O", 0.1887, 0.7651, 0.8142], ["O", 0.7409, 0.5392, 0.7849], ["Al", 0.5332, 0.3026, 0.614], ["O", 0.9403, 0.201, 0.6236], ["O", 0.0055, 0.3667, 0.8265], ["Al", 0.2364, 0.1145, 0.8469], ["O", 0.5375, 0.5104, 0.629], ["O", 0.8954, 0.7345, 0.5389], ["N", 0.5005, 0.6476, 0.7622], ["Al", 0.2776, 0.3553, 0.6094], ["O", 0.9414, 0.755, 0.8866], ["O", 0.5432, 0.1561, 0.6053], ["O", 0.1118, 0.684, 0.4888], ["O", 0.547, 0.9684, 0.5109], ["O", 0.869, 0.1582, 0.8396], ["N", 0.4423, 0.8277, 0.8378], ["Al", 0.3977, 0.5576, 0.6512], ["O", 0.6986, 0.1234, 0.5431], ["Al", 0.4085, 0.703, 0.7247], ["Al", 0.522, 0.7034, 0.8118], ["O", 0.3727, 0.0514, 0.8614], ["O", 0.5393, 0.2818, 0.5166], ["O", 0.2708, 0.5874, 0.9467], ["O", 0.2821, 0.2685, 0.5078], ["O", 0.4839, 0.7199, 0.591], ["Al", 0.7948, 0.5925, 0.9193], ["O", 0.9328, 0.5711, 0.7197], ["O", 0.2261, 0.7474, 0.8963], ["Al", 0.149, 0.3165, 0.686], ["O", 0.6984, 0.8446, 0.8866], ["Al", 0.7226, 0.8856, 0.6007], ["Al", 0.2081, 0.772, 0.7017], ["Al", 0.724, 0.042, 0.722], ["N", 0.8646, 0.926, 0.4916], ["O", 0.28, 0.2918, 0.6583], ["O", 0.7787, 0.3506, 0.5095], ["O", 0.7249, 0.4629, 0.9358], ["N", 0.3826, 0.3398, 0.9685], ["Al", 0.121, 0.0315, 0.6903], ["Al", 0.3778, 0.2985, 0.9147], ["Al", 0.2298, 0.5658, 0.5651], ["N", 0.5841, 0.9484, 0.597], ["O", 0.1644, 0.5261, 0.7867], ["O", 0.3815, 0.482, 0.6994], ["Al", 0.6003, 0.8865, 0.8476], ["O", 0.7912, 0.4632, 0.6504], ["O", 0.9959, 0.9364, 0.8188], ["O", 0.1207, 0.5493, 0.8769], ["Al", 0.018, 0.1573, 0.5141], ["O", 0.6742, 0.658, 0.6498], ["O", 0.7414, 0.3721, 0.8512], ["Al", 0.4915, 0.14, 0.8591], ["Al", 0.9131, 0.446, 0.6865], ["O", 0.1063, 0.112, 0.4741], ["O", 0.8732, 0.8997, 0.9655], ["N", 0.7339, 0.7024, 0.7312], ["O", 0.0156, 0.0588, 0.555], ["O", 0.0892, 0.3182, 0.9415], ["Al", 0.7595, 0.0912, 0.8689], ["O", 0.7222, 0.553, 0.5722], ["O", 0.212, 0.4849, 0.5219], ["O", 0.9424, 0.5521, 0.9276], ["Al", 0.2697, 0.553, 0.8928], ["Al", 0.7754, 0.4343, 0.5976], ["Al", 0.2212, 0.0861, 0.7634], ["Al", 0.8801, 0.9326, 0.6793], ["Al", 0.3766, 0.9618, 0.8158], ["O", 0.6318, 0.4724, 0.7147], ["O", 0.894, 0.325, 0.9], ["Al", 0.9737, 0.0425, 0.852], ["O", 0.6677, 0.334, 0.5891], ["O", 0.422, 0.7966, 0.4997], ["O", 0.0337, 0.3093, 0.5122], ["O", 0.4949, 0.572, 0.5278], ["Al", 0.5518, 0.0441, 0.6404], ["O", 0.4057, 0.32, 0.5842], ["O", 0.9621, 0.5978, 0.8118], ["O", 0.9045, 0.3687, 0.9838], ["O", 0.517, 0.7471, 0.9469], ["Al", 0.5722, 0.2202, 0.7131], ["O", 0.908, 0.775, 0.6737], ["Al", 0.0189, 0.328, 0.609], ["Al", 0.1032, 0.8994, 0.7845], ["O", 0.6039, 0.0875, 0.6879], ["O", 0.5175, 0.2992, 0.6689], ["Al", 0.9396, 0.8868, 0.5427], ["O", 0.0027, 0.993, 0.6529], ["O", 0.7807, 0.6054, 0.8655], ["Al", 0.9691, 0.4032, 0.9362], ["N", 0.6225, 0.0483, 0.8451], ["O", 0.0847, 0.7215, 0.9559], ["Al", 0.4563, 0.8607, 0.6093], ["Al", 0.3865, 0.2746, 0.7894], ["Al", 0.7405, 0.8311, 0.7653], ["Al", 0.7466, 0.3371, 0.9054], ["O", 0.2648, 0.2177, 0.8937], ["O", 0.7424, 0.8855, 0.6553], ["O", 0.4452, 0.2602, 0.7391], ["O", 0.6493, 0.9548, 0.7606], ["O", 0.3025, 0.8405, 0.9795], ["Al", 0.6724, 0.2743, 0.5375], ["O", 0.3621, 0.4291, 0.8852], ["O", 0.4518, 0.0615, 0.786], ["O", 0.5569, 0.5541, 0.8386], ["Al", 0.2347, 0.7374, 0.9492], ["N", 0.0504, 0.423, 0.6564], ["Al", 0.1618, 0.6723, 0.7747], ["O", 0.4128, 0.0937, 0.5418], ["Al", 0.0459, 0.6571, 0.908], ["O", 0.4939, 0.1898, 0.912], ["O", 0.0794, 0.1829, 0.6879], ["N", 0.0869, 0.7739, 0.7418], ["O", 0.2795, 0.6993, 0.5515], ["O", 0.6395, 0.97, 0.9465], ["Al", 0.1283, 0.5528, 0.6347], ["O", 0.3455, 0.8971, 0.5754], ["O", 0.343, 0.611, 0.849], ["O", 0.8262, 0.9221, 0.7302], ["Al", 0.0294, 0.6656, 0.5367], ["Al", 0.8831, 0.6988, 0.8399], ["O", 0.1253, 0.6662, 0.6706], ["O", 0.7615, 0.7217, 0.9432], ["Al", 0.3002, 0.7567, 0.8496], ["Al", 0.6998, 0.5101, 0.8347], ["O", 0.8567, 0.9461, 0.5858], ["O", 0.6852, 0.1073, 0.4603], ["N", 0.2773, 0.5146, 0.6172], ["Al", 0.172, 0.3482, 0.5313], ["O", 0.094, 0.1104, 0.8748], ["O", 0.8819, 0.1571, 0.4941], ["Al", 0.2829, 0.4867, 0.7496], ["Al", 0.0052, 0.6989, 0.7021], ["O", 0.2022, 0.906, 0.6739], ["Al", 0.7735, 0.0583, 0.5006], ["Al", 0.5617, 0.0623, 0.5573], ["O", 0.2801, 0.0802, 0.7128], ["Al", 0.6122, 0.6409, 0.5993], ["O", 0.2499, 0.9176, 0.5057]]}, "structure_after_r2scan": {"lattice_angstrom": [[11.81, 0.0, 0.0], [0.0, 11.81, 0.0], [0.0, 0.0, 32.492]], "sites_fractional": [["In", 0.9835, 0.9926, 0.445], ["In", 0.2282, 0.2067, 0.4493], ["In", 0.0539, 0.5313, 0.4589], ["In", 0.2508, 0.767, 0.4639], ["In", 0.5346, 0.0066, 0.4491], ["In", 0.766, 0.2509, 0.447], ["In", 0.5473, 0.5509, 0.467], ["In", 0.7855, 0.7755, 0.455], ["P", 0.1364, 0.3771, 0.4119], ["P", 0.3845, 0.1171, 0.4089], ["P", 0.1294, 0.8715, 0.4085], ["P", 0.3799, 0.6304, 0.417], ["P", 0.6287, 0.3943, 0.4151], ["P", 0.883, 0.1313, 0.3978], ["P", 0.6363, 0.8633, 0.406], ["P", 0.894, 0.6276, 0.4116], ["In", 0.0119, 0.2635, 0.3614], ["In", 0.2505, 0.9979, 0.3631], ["In", 0.0035, 0.7511, 0.3627], ["In", 0.262, 0.5073, 0.3663], ["In", 0.5065, 0.261, 0.3663], ["In", 0.7484, 0.9995, 0.3615], ["In", 0.4956, 0.7453, 0.3648], ["In", 0.7575, 0.5088, 0.3661], ["P", 0.125, 0.125, 0.318], ["P", 0.375, 0.375, 0.318], ["P", 0.125, 0.625, 0.318], ["P", 0.375, 0.875, 0.318], ["P", 0.625, 0.125, 0.318], ["P", 0.875, 0.375, 0.318], ["P", 0.625, 0.625, 0.318], ["P", 0.875, 0.875, 0.318], ["In", 0.0, 0.0, 0.2726], ["In", 0.25, 0.25, 0.2726], ["In", 0.0, 0.5, 0.2726], ["In", 0.25, 0.75, 0.2726], ["In", 0.5, 0.0, 0.2726], ["In", 0.75, 0.25, 0.2726], ["In", 0.5, 0.5, 0.2726], ["In", 0.75, 0.75, 0.2726], ["P", 0.125, 0.375, 0.2272], ["P", 0.375, 0.125, 0.2272], ["P", 0.125, 0.875, 0.2272], ["P", 0.375, 0.625, 0.2272], ["P", 0.625, 0.375, 0.2272], ["P", 0.875, 0.125, 0.2272], ["P", 0.625, 0.875, 0.2272], ["P", 0.875, 0.625, 0.2272], ["In", 0.0, 0.25, 0.1817], ["In", 0.25, 0.0, 0.1817], ["In", 0.0, 0.75, 0.1817], ["In", 0.25, 0.5, 0.1817], ["In", 0.5, 0.25, 0.1817], ["In", 0.75, 0.0, 0.1817], ["In", 0.5, 0.75, 0.1817], ["In", 0.75, 0.5, 0.1817], ["P", 0.125, 0.125, 0.1363], ["P", 0.375, 0.375, 0.1363], ["P", 0.125, 0.625, 0.1363], ["P", 0.375, 0.875, 0.1363], ["P", 0.625, 0.125, 0.1363], ["P", 0.875, 0.375, 0.1363], ["P", 0.625, 0.625, 0.1363], ["P", 0.875, 0.875, 0.1363], ["In", 0.9928, 0.0058, 0.0923], ["In", 0.2495, 0.2493, 0.0913], ["In", 0.0004, 0.5024, 0.0887], ["In", 0.2433, 0.7514, 0.0906], ["In", 0.4995, 0.9997, 0.0914], ["In", 0.7523, 0.2471, 0.0906], ["In", 0.4958, 0.508, 0.0926], ["In", 0.7464, 0.7488, 0.0898], ["P", 0.1373, 0.3813, 0.0446], ["P", 0.3626, 0.111, 0.0459], ["P", 0.1035, 0.8726, 0.0473], ["P", 0.3637, 0.6183, 0.0455], ["P", 0.6162, 0.3743, 0.0499], ["P", 0.8761, 0.1243, 0.0422], ["P", 0.6153, 0.8715, 0.0442], ["P", 0.8663, 0.6236, 0.0405], ["In", 0.0255, 0.2412, 0.0026], ["In", 0.2238, 0.9953, 0.0015], ["In", 0.9605, 0.7814, 0.9983], ["In", 0.2873, 0.4669, 0.994], ["In", 0.4817, 0.2546, 0.0075], ["In", 0.7368, 0.0039, 1.0], ["In", 0.4544, 0.7702, 0.0032], ["In", 0.7602, 0.46, 0.0039], ["Al", 0.6426, 0.5092, 0.6653], ["Al", 0.6276, 0.814, 0.934], ["O", 0.8545, 0.99, 0.8865], ["O", 0.1288, 0.1123, 0.9668], ["Al", 0.0549, 0.4959, 0.825], ["O", 0.8432, 0.7583, 0.7924], ["O", 0.6877, 0.7493, 0.5743], ["O", 0.3273, 0.8327, 0.7258], ["Al", 0.588, 0.0684, 0.7864], ["Al", 0.7478, 0.7437, 0.6784], ["O", 0.9455, 0.5269, 0.5111], ["O", 0.0758, 0.5914, 0.5816], ["N", 0.142, 0.3041, 0.5827], ["O", 0.6912, 0.6534, 0.4886], ["O", 0.3941, 0.6933, 0.6673], ["O", 0.4237, 0.9439, 0.6543], ["O", 0.2449, 0.2001, 0.798], ["O", 0.7053, 0.1856, 0.908], ["Al", 0.9044, 0.3899, 0.5239], ["Al", 0.9448, 0.05, 0.6036], ["O", 0.6548, 0.1654, 0.7518], ["O", 0.6379, 0.7816, 0.81], ["O", 0.0813, 0.0128, 0.7435], ["Al", 0.3972, 0.2303, 0.5365], ["Al", 0.9148, 0.1904, 0.6784], ["Al", 0.3836, 0.936, 0.524], ["Al", 0.2077, 0.8311, 0.5518], ["O", 0.3591, 0.4239, 0.7894], ["O", 0.8779, 0.3098, 0.7048], ["Al", 0.6235, 0.5837, 0.7459], ["Al", 0.8332, 0.8545, 0.9111], ["O", 0.0619, 0.8141, 0.5546], ["O", 0.8967, 0.3855, 0.5782], ["Al", 0.4108, 0.4811, 0.8359], ["Al", 0.8792, 0.3039, 0.8452], ["O", 0.621, 0.1567, 0.9879], ["O", 0.8182, 0.0814, 0.6847], ["Al", 0.3679, 0.3305, 0.6961], ["Al", 0.5961, 0.1164, 0.9379], ["O", 0.2179, 0.3562, 0.7278], ["Al", 0.1329, 0.1889, 0.9192], ["O", 0.2591, 0.6351, 0.7356], ["Al", 0.8414, 0.6227, 0.7634], ["N", 0.2174, 0.9841, 0.8061], ["Al", 0.3231, 0.9505, 0.6929], ["O", 0.4637, 0.2663, 0.8324], ["Al", 0.7516, 0.6596, 0.538], ["Al", 0.4177, 0.6878, 0.5376], ["O", 0.1777, 0.7639, 0.8128], ["O", 0.7298, 0.5342, 0.7838], ["Al", 0.5245, 0.2925, 0.6135], ["O", 0.9304, 0.1941, 0.6217], ["O", 0.9969, 0.3645, 0.8269], ["Al", 0.2269, 0.1127, 0.8461], ["O", 0.5286, 0.5053, 0.6277], ["O", 0.8824, 0.7284, 0.5366], ["N", 0.4896, 0.6452, 0.76], ["Al", 0.2676, 0.3484, 0.609], ["O", 0.9283, 0.7506, 0.8852], ["O", 0.5366, 0.1466, 0.6048], ["O", 0.1, 0.6806, 0.4882], ["O", 0.5343, 0.9636, 0.5105], ["O", 0.86, 0.156, 0.8394], ["N", 0.434, 0.8278, 0.8348], ["Al", 0.3885, 0.5531, 0.6488], ["O", 0.6914, 0.1116, 0.5427], ["Al", 0.3966, 0.6978, 0.7223], ["Al", 0.511, 0.7001, 0.81], ["O", 0.3635, 0.0506, 0.86], ["O", 0.5299, 0.262, 0.5174], ["O", 0.2567, 0.5852, 0.9465], ["O", 0.2744, 0.2626, 0.5076], ["O", 0.4736, 0.7091, 0.5887], ["Al", 0.7804, 0.5896, 0.9187], ["O", 0.9223, 0.5658, 0.7185], ["O", 0.2377, 0.7395, 0.8952], ["Al", 0.1374, 0.312, 0.6856], ["O", 0.6874, 0.8437, 0.8854], ["Al", 0.71, 0.878, 0.5996], ["Al", 0.1942, 0.7701, 0.7008], ["Al", 0.7132, 0.0372, 0.7212], ["N", 0.8584, 0.9188, 0.4899], ["O", 0.2686, 0.2869, 0.6579], ["O", 0.7684, 0.3404, 0.509], ["O", 0.7135, 0.4592, 0.9355], ["N", 0.3797, 0.341, 0.9666], ["Al", 0.1086, 0.0282, 0.6898], ["Al", 0.369, 0.3014, 0.9129], ["Al", 0.2161, 0.5563, 0.5625], ["N", 0.5693, 0.9373, 0.5962], ["O", 0.1521, 0.5243, 0.7857], ["O", 0.3703, 0.4792, 0.697], ["Al", 0.5906, 0.8831, 0.8456], ["O", 0.7807, 0.4584, 0.6492], ["O", 0.9861, 0.9346, 0.8185], ["O", 0.1096, 0.5544, 0.8756], ["Al", 0.0093, 0.1498, 0.5136], ["O", 0.6649, 0.6527, 0.6485], ["O", 0.7316, 0.3685, 0.8507], ["Al", 0.482, 0.1388, 0.8588], ["Al", 0.9023, 0.441, 0.6853], ["O", 0.0992, 0.1067, 0.4737], ["O", 0.8649, 0.8979, 0.964], ["N", 0.7241, 0.6968, 0.7301], ["O", 0.0052, 0.0494, 0.5541], ["O", 0.0801, 0.3166, 0.9406], ["Al", 0.7498, 0.0878, 0.8683], ["O", 0.7107, 0.5451, 0.5705], ["O", 0.1915, 0.4783, 0.518], ["O", 0.9284, 0.5479, 0.9274], ["Al", 0.2616, 0.565, 0.8911], ["Al", 0.7643, 0.4273, 0.5966], ["Al", 0.2087, 0.0834, 0.7629], ["Al", 0.8682, 0.9271, 0.678], ["Al", 0.3677, 0.9624, 0.8144], ["O", 0.6197, 0.4683, 0.7137], ["O", 0.8831, 0.322, 0.9001], ["Al", 0.9645, 0.0407, 0.8518], ["O", 0.6581, 0.3255, 0.5884], ["O", 0.4122, 0.7911, 0.4992], ["O", 0.0228, 0.302, 0.511], ["O", 0.4782, 0.5615, 0.5235], ["Al", 0.5402, 0.0336, 0.6398], ["O", 0.3961, 0.3111, 0.5843], ["O", 0.948, 0.5923, 0.8108], ["O", 0.897, 0.3665, 0.9842], ["O", 0.5066, 0.745, 0.9454], ["Al", 0.5588, 0.2128, 0.7122], ["O", 0.8972, 0.77, 0.6722], ["Al", 0.0089, 0.3221, 0.608], ["Al", 0.0929, 0.8964, 0.7845], ["O", 0.5907, 0.0798, 0.6874], ["O", 0.5062, 0.2927, 0.6681], ["Al", 0.9293, 0.8808, 0.5417], ["O", 0.9906, 0.9882, 0.652], ["O", 0.7677, 0.6013, 0.8648], ["Al", 0.9585, 0.3994, 0.9363], ["N", 0.6122, 0.0463, 0.8441], ["O", 0.0753, 0.7262, 0.952], ["Al", 0.4426, 0.8473, 0.6104], ["Al", 0.3759, 0.2714, 0.7886], ["Al", 0.7305, 0.8258, 0.7643], ["Al", 0.7356, 0.3342, 0.905], ["O", 0.2567, 0.2188, 0.892], ["O", 0.7306, 0.8799, 0.6541], ["O", 0.4334, 0.2569, 0.7381], ["O", 0.6411, 0.9513, 0.7609], ["O", 0.2946, 0.8388, 0.9785], ["Al", 0.664, 0.2626, 0.5375], ["O", 0.3502, 0.434, 0.8843], ["O", 0.443, 0.0604, 0.7842], ["O", 0.5457, 0.55, 0.8368], ["Al", 0.227, 0.7362, 0.9481], ["N", 0.0404, 0.4178, 0.655], ["Al", 0.151, 0.67, 0.7735], ["O", 0.3983, 0.0829, 0.5436], ["Al", 0.0278, 0.6511, 0.9079], ["O", 0.4841, 0.1878, 0.9116], ["O", 0.0673, 0.1786, 0.6865], ["N", 0.0748, 0.7704, 0.7405], ["O", 0.2678, 0.6889, 0.5486], ["O", 0.6283, 0.9686, 0.9456], ["Al", 0.1186, 0.5478, 0.6335], ["O", 0.3321, 0.8839, 0.5762], ["O", 0.3333, 0.6102, 0.8441], ["O", 0.8151, 0.9172, 0.7287], ["Al", 0.0163, 0.6607, 0.5359], ["Al", 0.8691, 0.6943, 0.8388], ["O", 0.1145, 0.6628, 0.6689], ["O", 0.7501, 0.7203, 0.9419], ["Al", 0.2944, 0.7569, 0.8462], ["Al", 0.6883, 0.5056, 0.8336], ["O", 0.8445, 0.939, 0.5846], ["O", 0.68, 0.0986, 0.4591], ["N", 0.2674, 0.5087, 0.6147], ["Al", 0.161, 0.3394, 0.5299], ["O", 0.0858, 0.1081, 0.8743], ["O", 0.8745, 0.1488, 0.493], ["Al", 0.2707, 0.484, 0.7491], ["Al", 0.9936, 0.6936, 0.7009], ["O", 0.1892, 0.9036, 0.6729], ["Al", 0.7669, 0.0498, 0.4998], ["Al", 0.5514, 0.0542, 0.557], ["O", 0.2674, 0.0769, 0.7122], ["Al", 0.6028, 0.6339, 0.5984], ["O", 0.2385, 0.9097, 0.5063]]}, "definitions": "The barrier for holes is the channel's valence edge less the insulator's, and that for electrons is the insulator's conduction edge less the channel's. By our own rule, the glass's valence edge passes over one filled level for every 20 anions, which in oxides usually puts it 0.2 to 0.7 eV under the highest, and with nitrogen can put it further. Its conduction edge passes over up to as many empty levels that are spread over fewer than ten atoms.", "run_times": ["r²SCAN and HSE06 on the channel's crystal in our DFT code (8 atoms): 28 s on 16 vCPUs (AMD EPYC).", "melt, quench and vibrations of the glass with PET-MAD, 6 runs (124 atoms): 1,336 to 3,092 s each on 4 vCPUs (AMD EPYC, Intel Xeon).", "r²SCAN relaxation of the glass in our DFT code, 6 runs (124 atoms): 96 to 401 s each on 16 vCPUs (AMD EPYC, Intel Xeon).", "levels of the glass in our DFT code, once with HSE06 and twice with dielectric-dependent PBE0, 6 runs (124 atoms): 102 to 258 s each on 16 vCPUs (AMD EPYC, Intel Xeon).", "melt and quench of the insulator on the channel with PET-MAD, 10 runs (274 atoms): 661 to 2,540 s each on 16 vCPUs (AMD EPYC, Intel Xeon).", "r²SCAN relaxation of the stack in our DFT code, 10 runs (274 atoms): 123 to 276 s each on 16 vCPUs (AMD EPYC, Intel Xeon)."]}